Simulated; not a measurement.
{"formula": "MoPd3Pt3", "space_group": "P6_3/m", "property": "optical response and colour of a metal", "method": {"name": "r²SCAN", "program": "dft", "known_error": "In our tests on 21 metals, its reflectance near 633 nm missed the measured one by 4 percentage points in the median, but by 19 to 28 in copper, TiN and AuAl₂, and in an earlier test by 38 in VN."}, "notes": ["The spectrum is that of independent particles, without local fields or spin–orbit coupling. The free electrons' damping isn't calculated, but taken as 0.1 eV. The transitions between bands are smeared by 0.1 eV, and their lifetimes, which would smooth peaks and dips, are left out.", "A reflectance is a flat surface's at normal incidence, and the colour is that of its mirror reflection in daylight. They and ε are means over polarisations. The film is free-standing and has that mean ε, and the sunlight is AM1.5G. The sphere is far smaller than the wavelength, and a value for a range is a mean over photon energy.", "The lowest plasmon is taken as the first energy at which ε₁ rises through zero with an ε₂ under 2, or under 5 if that zero is sharp."], "structure": {"cell": {"a": 7.348, "c": 4.504}, "sites": [["Mo", "2c", "1/3", "2/3", 0.25], ["Pd", "6h", 0.0563, 0.2437, 0.25], ["Pt", "6h", 0.4784, 0.3827, 0.25]], "relaxed_in": "r²SCAN", "starting_structure": "a calculated one from the Open Quantum Materials Database"}, "values": {"unscreened_plasma_energy_of_free_electrons_eV": 2.51, "least_unscreened_plasma_energy_over_polarisations_eV": 2.32, "polarisation_of_plasmon_and_onset": "along c", "lowest_plasmon_eV": null, "interband_onset_eV": null, "reflectance_percent": {"450 nm": 64, "550 nm": 67, "633 nm": 70, "650 nm": 70}, "permittivity_at_633_nm": {"ε1": -14, "ε2": 36}, "interband_ε2": {"0.5 eV": 133, "0.75 eV": 126, "1 eV": 87, "1.25 eV": 60, "1.5 eV": 50, "2 eV": 34, "3 eV": 20, "5 eV": 6.2}, "plasmonic_quality_−ε1/ε2_at_633_nm": 0.38, "colour_CIELAB": {"L*": 86, "a*": 1, "b*": 3, "C*": 3}, "sunlight_absorbed_by_an_opaque_piece_percent": 30, "daylight_through_a_10_nm_film_percent": 13, "width_of_hyperbolic_range_eV": 0.0, "absorption_of_a_small_sphere_in_water_um2_per_um3": {"400 to 700 nm": 9.9, "700 to 1350 nm": 2.6}, "mean_interband_ε2_from_800_to_2500_nm": 89}, "ground_state": {"method": "r²SCAN", "program": "dft", "energy_above_hull_meV_per_atom": 0, "magnetic_order": "none"}, "notes_on_the_results": {"notes": ["The free electrons' plasma energy is 2.51 eV (2.3 across c and 2.8 along c). The plasmon is given for light polarised along c, where the crystal conducts best. That polarisation's ε₁ first rises through zero at 0.23 eV, but with an ε₂ of 179 that is too damped to count as a plasmon. That polarisation has no plasmon up to 24 eV.", "For light polarised along c, the ε₂ of the transitions between bands is already over 1 at 0.3 eV, the lowest energy that is looked at, so no onset is given.", "At 633 nm, depending on the polarisation, it reflects 71% across c and 68% along c, a contrast of 3 points.", "The absorption of a small sphere of it in water has no strong, clear peak between 0.5 and 5 eV, but rises to 81 μm² per μm³ by 5 eV. The sphere's plasmon needs ε₁ near −3.5 and a small ε₂.", "From 0.78 eV to 0.83 eV, ε₁ is negative for one polarisation and positive for another. But to count as hyperbolic it has to be larger in size than ε₂ in both, and no such range is 0.05 eV wide. Within that stretch it comes nearest at 0.80 eV, where ε is 4.3 + 111i across c and −5.9 + 136i along c."]}, "run_times": {"this_property": ["r²SCAN single point with independent-particle optics (14 atoms, 360 k-points, 258 bands, k·p interpolation between the k-points): 2.4 min on 4 vCPUs (Intel Xeon 6975P-C)."]}}